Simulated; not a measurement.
{"formula": "Al2Am6SiS14", "space_group": "P3", "property": "orbital make-up of the electronic states", "method": {"name": "r²SCAN, with Löwdin's projections of the states", "program": "our DFT code", "known_error": "In our tests on 61 crystals, our DFT code and VASP agreed within 0.05 eV on a centre and 1 point on a share nine times in ten, but another choice of orbitals often changes a share by 10 to 60% of itself, and typically moves a centre by 0.1 eV, or by 0.3 for an early metal's d and 0.7 for a metal's p."}, "notes": ["Our DFT code projects the states on free atoms' orbitals, made orthogonal by Löwdin's method, and our own script averages over energy, so counts and shares are approximate.", "A shell's centre is the mean energy of the middle 80% of its filled states, over all its element's atoms, and its marks are the means around their 10% and 90% points. Its count includes its share of the bonds, so a formally empty shell has one too.", "Energies are from the valence-band top, and states are counted down to −12 eV, or −17 for Al 3p, Am 6d, Si 3p and S 3p. A shell may have gaps between its marks, so its centre is a mean and needn't be a level. Weight in a distant band can pull a mark far out, and the centre too.", "In reality the 5f states of Am are much changed by spin–orbit coupling and by correlation, which are left out, so their figures are only a rough guide.", "The shares of the highest filled and the lowest empty state are means over any states that are degenerate with them. Those within 0.3 eV can differ, since a flatter band nearby can outweigh that state.", "The rest of the states lies in shells that aren't named, such as most elements' outer s, or in no orbital, as between the atoms. Most metals' empty p shells aren't projected on, so their neighbours' counts and shares take in part of that weight.", "The d shell of Am is wide enough to take in part of the neighbours' states, so its weight in the filled states can be too high.", "The remaining notes are on the crystal's structure and ground state.", "Nearly all the compounds of Am from which the hull is built are copies of like elements' compounds, so a missing competing phase is likelier than usual.", "A partly filled 5f shell has several states in r²SCAN, and a calculation can end in one that is up to 0.1 eV per atom above the lowest, with another gap and another ranking of the magnetic orders. In our tests against measurement, r²SCAN bound trivalent americium too weakly, by about 0.8 eV for each Am atom, and tetravalent by 0.4. So it can make americium divalent where it really isn't.", "The ground state's moments on americium are the spins alone, without the orbital moments that spin–orbit coupling brings. In trivalent americium, the usual kind, the orbital moment cancels the spin, so americium may really have no moment.", "r²SCAN puts the filled 5f levels of americium too high and the empty ones too low, so the real gap may be much wider than r²SCAN's.", "r²SCAN can choose the wrong magnetic order, or give one to a crystal that really has none."], "values": {"filled_shells": {"Al 3p": {"electrons_per_atom": 1.6, "centre_eV": null, "lower_mark_eV": null, "upper_mark_eV": -2.4}, "Am 6d": {"electrons_per_atom": 1.9, "centre_eV": null, "lower_mark_eV": null, "upper_mark_eV": -1.5}, "Am 5f": {"electrons_per_atom": 6.4, "centre_eV": -0.88, "lower_mark_eV": -1.9, "upper_mark_eV": -0.3}, "Si 3p": {"electrons_per_atom": 2.1, "centre_eV": null, "lower_mark_eV": null, "upper_mark_eV": -3.4}, "S 3p": {"electrons_per_atom": 4.6, "centre_eV": -2.68, "lower_mark_eV": -4.8, "upper_mark_eV": -1.1}}, "shares_within_0.3_eV_of_the_valence_band_top_percent": {"Am 5f": 66, "S 3p": 28, "Am 6d": 3, "the rest": 2}, "shares_within_0.3_eV_of_the_conduction_band_bottom_percent": {"Am 5f": 72, "S 3p": 22, "Am 6d": 3, "the rest": 2}, "shares_of_the_highest_filled_state_percent": {"Am 5f": 59, "S 3p": 36, "Am 6d": 4, "the rest": 2}, "shares_of_the_lowest_empty_state_percent": {"Am 5f": 77, "S 3p": 17, "Am 6d": 4, "the rest": 2}, "other_spins_edge_below_the_valence_band_top_eV": 0.71, "other_spins_edge_above_the_conduction_band_bottom_eV": 2.62, "top_and_bottom_have_opposite_spins": false}, "structure": {"cell": {"a": 9.928, "c": 5.941}, "sites": [["Al", "1a", 0, 0, 0], ["Al", "1b", "1/3", "2/3", 0.1183], ["Am", "3d", 0.1053, 0.3008, 0.4231], ["Am", "3d", 0.4619, 0.4287, 0.9343], ["Si", "1c", "2/3", "1/3", 0.5083], ["S", "1a", 0, 0, 0.6248], ["S", "1c", "2/3", "1/3", 0.154], ["S", "3d", 0.1035, 0.5751, 0.354], ["S", "3d", 0.182, 0.4297, 0.8913], ["S", "3d", 0.2377, 0.1461, 0.1501], ["S", "3d", 0.442, 0.1889, 0.6483]], "relaxed_in": "r²SCAN", "starting_structure": "a guess, made by putting other elements into another crystal's structure, with its cell estimated from like compounds, by learned potentials and a fit to DFT's volumes"}, "ground_state": {"method": "r²SCAN", "program": "our DFT code", "energy_above_hull_meV_per_atom": 14, "magnetic_order": "ferromagnetic"}, "notes_on_the_results": {"notes": ["Part of Al 3p lies far down, among the s bands, which pull its lower mark down to −12.5 eV, and can pull its centre too, which comes out at −6.71 eV, so neither is given as a value.", "Part of Am 6d lies far down, among the s bands, which pull its lower mark down to −12.6 eV, and can pull its centre too, which comes out at −4.95 eV, so neither is given as a value.", "Part of Si 3p lies far down, among the s bands, which pull its lower mark down to −13.0 eV, and can pull its centre too, which comes out at −7.26 eV, so neither is given as a value."]}, "run_times": {"this_property": ["Our DFT code, r²SCAN single point with density of states (23 atoms, 96 k-points, 490-point k-mesh for the density of states, spin-polarised): 9.5 min on 16 vCPUs (Intel Xeon)."]}}